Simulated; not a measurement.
{"formula": "AgZn2AlS4", "space_group": "I-42m", "property": "relaxed structure and formation energy", "method": {"name": "r²SCAN", "program": "dft", "known_error": "On compounds other than oxides and halides in our tests, it missed measured formation enthalpies by 0.06 eV per atom and volumes by 1.6% on average. Its competing phases and elements may have used any of our builds. Put on one zero, their energies agreed within 0.13 meV per atom in nine of ten, but about one magnetic run in fifty ended in another state."}, "notes": ["A learned potential took the relaxation's first steps, and DFT finished it. No distortion of lower symmetry was looked for, except any that an order of spins or orbitals brings, so the crystal may be unstable against one.", "The hull is built from a list of measured and predicted phases of these elements, in the same method. Most of those were relaxed by a learned potential and then loosely by DFT, which in a few left the potential's cell as it was.", "In our tests the cohesive energies of 22 transition metals missed by 0.4 eV per atom on average, and a compound carries its elements' errors in proportion.", "Our list of phases has no other structure of this formula, so none was compared.", "r²SCAN puts Cu's and Ag's filled d levels too high, so such a compound's gap is typically 0.6 to 1.1 eV too narrow, and can close."], "values": {"formation_energy_eV_per_atom": -0.934, "energy_above_hull_meV_per_atom": 13, "cohesive_energy_eV_per_atom": 3.59, "band_gap_eV": 2.42, "gap_is_direct": true, "least_direct_gap_eV": 2.42, "density_g_per_cm3": 4.01, "volume_Å3_per_atom": 20.38, "magnetic_order": "none", "dimensions_of_bonding": 3, "is_polar": false, "nearest_neighbours_Å": {"Al–S": 2.26, "Zn–S": 2.35, "Ag–S": 2.52}, "neighbours": {"Ag": "4 S at 2.52 Å [AgS₄ tetrahedron, angles 107 to 114°]", "Zn": "4 S at 2.35 Å [ZnS₄ tetrahedron, angles 107 to 114°]", "Al": "4 S at 2.26 Å [AlS₄ tetrahedron, angles 105 to 112°]", "S": "1 Al at 2.26 Å, 2 Zn at 2.35 Å and 1 Ag at 2.52 Å"}, "shortest_distances_of_other_pairs_Å": {"Ag–Zn": 3.84, "Zn–Al": 3.84, "Ag–Al": 3.92, "Zn–Zn": 3.92}, "lowest_mixture_of_other_formulas": [{"formula": "ZnS", "space_group": "F-43m", "share_of_atoms": 0.5, "formation_energy_eV_per_atom": -0.982, "structure_is_from": "the Materials Project"}, {"formula": "AgAlS2", "space_group": "I-42d", "share_of_atoms": 0.5, "formation_energy_eV_per_atom": -0.913, "structure_is_from": "the Materials Project"}], "energy_above_that_mixture_meV_per_atom": 13}, "structure": {"cell": {"a": 5.538, "c": 10.63}, "sites": [["Ag", "2a", 0, 0, 0], ["Zn", "4d", 0, 0.5, 0.25], ["Al", "2b", 0, 0, 0.5], ["S", "8i", 0.2292, 0.2292, 0.3711]], "relaxed_in": "r²SCAN", "before_relaxation": {"source": "a calculated one from the Alexandria database", "space_group": "I-42m", "cell": {"a": 5.584, "c": 10.726}, "sites": [["Ag", "2a", 0, 0, 0], ["Zn", "4d", 0, 0.5, 0.25], ["Al", "2b", 0, 0, 0.5], ["S", "8i", 0.2294, 0.2294, 0.3718]]}}, "notes_on_the_results": {"notes": ["Through its 4 S, Ag shares corners with 8 Zn and 4 Al. Through its 4 S, Zn shares corners with 4 Ag, 4 Zn (Zn–S–Zn 113°) and 4 Al. Through its 4 S, Al shares corners with 4 Ag and 8 Zn.", "The formation energy is relative to fcc Ag, hcp Zn, fcc Al and orthorhombic S₈.", "No moments survive from a start with parallel spins.", "The band gap is direct, at Γ."]}, "run_times": {"relaxation_and_ground_state": ["r²SCAN single point, 2 runs (8 atoms): 7 s (245 k-points) and 15 s (75 k-points, spin-polarised) on 4 vCPUs.", "r²SCAN relaxation (8 atoms, 75 k-points, 5 steps): 10 s on 4 vCPUs (Intel Xeon 6975P-C).", "r²SCAN single point with band energies, 2 runs (8 atoms, 75 k-points): 6 s (bands at 3 k-points) and 11 s (bands at 61 k-points) on 4 vCPUs (AMD EPYC).", "Together these used 3.3 vCPU-minutes."]}}